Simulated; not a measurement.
{"material": "amorphous Er₀.₅Ga₀.₅O₀.₉₁N₀.₃₉ on 4H-SiC", "family": "amorphous insulators on GaN and silicon carbide", "design": {"channel": "4H-SiC", "host": "Er", "guest": "Ga", "share": 0.5, "nitrogen": 0.3}, "what": "band alignment of amorphous Er₀.₅Ga₀.₅O₀.₉₁N₀.₃₉ on 4H-SiC(0001)", "method": "The line-up is the mean of 10 stacks in r²SCAN, and the insulator's edges are the median of 6 vibrating cells in dielectric-dependent PBE0. All were quenched with the learned potential PET-MAD. The channel's edges are HSE06's, with spin–orbit coupling. The code is our DFT code, but for the channel's lattice and spin–orbit shift and the permittivity, which are VASP's. The interfaces are abrupt, with no interlayer. A stack has a gap if r²SCAN gives it over 0.3 eV at its one k-point. The others are averaged in, and the barriers are unsound if they are the majority. The optical permittivity is from r²SCAN in VASP.", "check_against_measurements": {"summary": "Barriers for holes were compared with 18 photoemission values from three groups, mostly of simple oxides on GaN. A change of insulator within one group's values was 0.63 eV off, against 1.03 eV for predicting no change, but among the metal oxides alone it was hardly better than predicting no change. Barriers for electrons failed the same check (1.6 eV off, no better than no change), and oxynitrides, the interface's own dipole and the other properties are unchecked.", "properties": {"barrier for holes": {"bar": "missed, with an error in a change of 0.63 eV, where 0.5 was allowed and predicting no change gives 1.03", "least_change_taken_as_resolved": "0.65 eV"}}, "failed": {"barrier for electrons": "an error in a change of 1.63 eV, against a bar of 0.50 and 1.60 for predicting no change"}}, "known_limit": "Against 12 measured cases on GaN and SiC, ten of this method's conduction edges were within about 0.8 eV, as often high as low. MgO's was about 3 eV too low, and that of an oxide of Al and Ti 1.5 eV too high. So a change in the barrier for electrons between insulators was no better than predicting none. Where our DFT code holds a lanthanide's 4f shell in the core, it uses pslibrary's PAW files with an added f projector. That projector was set by agreement with VASP, so a repeat in VASP isn't wholly independent.", "caveats": ["The learned potential treated Er as Y. DFT has Er with its 4f shell in the core, so the edges leave out any 4f levels.", "By our own rule, a cell is partly crystallised if its cations' strongest Bragg peak is over half a perfect crystal's. Glassy ones have 0.15 to 0.4 of it, and some lie between.", "The hybrid's gaps of these glasses can miss those of real films by about 2 eV either way. Silica's is 9.9 eV against a measured 8.9 (Afanas'ev and Stesmans, 2000), and MgO's barriers on GaN are 2.3 eV for holes and 0.1 for electrons, against a measured 1.2 and 2.8 (Supardan and colleagues, 2019)."], "percent_of_stacks_with_a_gap": 90.0, "channel_gap_ev": 3.137, "values": {"electron_barrier_ev": -0.546, "hole_barrier_ev": 1.129, "insulator_gap_ev": 3.72, "density_g_cm3": 7.3, "optical_permittivity": 4.298}, "standard_errors_of_sampling": {"electron_barrier_ev": 0.095, "hole_barrier_ev": 0.097, "insulator_gap_ev": 0.044, "density_g_cm3": 0.068, "optical_permittivity": 0.045}, "partly_crystallised_but_counted_with_the_rest": {"stacks": "0 of 10", "cells_of_the_glass": "0 of 6"}, "definitions": "The barrier for holes is the channel's valence edge less the insulator's, and that for electrons is the insulator's conduction edge less the channel's. By our own rule, the glass's valence edge passes over one filled level for every 20 anions, which in oxides usually puts it 0.2 to 0.7 eV under the highest, and with nitrogen can put it further. Its conduction edge passes over up to as many empty levels that are spread over fewer than ten atoms.", "run_times": ["r²SCAN and HSE06 on the channel's crystal in our DFT code (8 atoms): 8 s on 16 vCPUs (Intel Xeon).", "melt, quench and vibrations of the glass with PET-MAD, 6 runs (115 atoms): 1,894 to 1,980 s each on 4 vCPUs (AMD EPYC).", "r²SCAN relaxation of the glass in our DFT code, 6 runs (115 atoms): 188 to 830 s each on 16 vCPUs (AMD EPYC, Intel Xeon).", "levels of the glass in our DFT code, once with HSE06 and twice with dielectric-dependent PBE0, 6 runs (115 atoms): 333 to 628 s each on 16 vCPUs (AMD EPYC, Intel Xeon).", "melt and quench of the insulator on the channel with PET-MAD, 10 runs (289 atoms): 849 to 2,243 s each on 16 vCPUs (AMD EPYC, Intel Xeon).", "r²SCAN relaxation of the stack in our DFT code, 10 runs (385 atoms): 232 to 567 s each on 16 vCPUs (AMD EPYC, Intel Xeon)."]}